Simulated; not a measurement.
{"formula": "CuO", "space_group": "C2/m", "property": "Bader charges", "method": {"name": "r²SCAN+U (U = 3 eV on Cu), with Bader's analysis of the density", "program": "our DFT code", "known_error": "In our tests on over 100 crystals, our DFT code's and VASP's mean charges of an element differed by 0.01 e in the median, and by about 0.3 e at most, in perchlorates, where our DFT code's match a calculation with all the electrons."}, "notes": ["Sites are numbered by element in the order of the structure's list, and are given only where an element's atoms differ by 0.05 e or more.", "A Bader charge is not an oxidation state: in a salt it's usually smaller, and in an alloy it also counts how the atoms share the space.", "Our own script averages the atoms' charges, and gives any maximum of the density on a bond between two like atoms of a non-metal or metalloid to those atoms.", "The remaining notes are on the crystal's structure and ground state.", "In our tests on ten oxides and oxychlorides of divalent Cu, the gap in r²SCAN with a U missed measured ones by 0.4 eV on average, and was from 1.0 too narrow to 0.4 too wide.", "r²SCAN+U can choose the wrong magnetic order, or give one to a crystal that really has none."], "caution": "The crystal's structure or ground state is in some doubt; see the notes after the results.", "structure": {"cell": {"a": 5.459, "b": 2.867, "c": 5.524, "beta": 114.92}, "sites": [["Cu", "2a", 0, 0, 0], ["Cu", "2d", 0, 0.5, 0.5], ["O", "4i", 0.1712, 0, 0.7596]], "relaxed_in": "r²SCAN+U (U = 3 eV on Cu)", "starting_structure": "a calculated one from the Alexandria database"}, "values": {"mean_charges_e": {"Cu": 1.17, "O": -1.17}, "charges_of_unlike_sites_e": {"Cu1": 1.2, "Cu2": 1.14}, "mean_basin_volumes_Å3": {"Cu": 9.2, "O": 10.4}}, "ground_state": {"method": "r²SCAN+U", "program": "our DFT code", "energy_above_hull_meV_per_atom": 77, "magnetic_order": "antiferromagnetic"}, "notes_on_the_results": {"notes": ["The remaining notes are on the crystal's structure and ground state.", "The crystal lies 77 meV per atom above another structure of this formula, one from the Materials Project in space group C2/c. That structure was calculated in its measured magnetic order, which our search of orders doesn't reach."]}, "run_times": {"this_property": ["Our DFT code, r²SCAN+U single point with Bader charges (8 atoms, 480 k-points, spin-polarised): 38 s on 4 vCPUs (AMD EPYC)."]}}